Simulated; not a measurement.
{"formula": "NiRh2Zn", "space_group": "I-4m2", "property": "plasma frequency and Fermi velocity", "method": {"name": "r²SCAN", "program": "The DFT code and BoltzTraP2 26.3.1", "known_error": "In our tests on 28 metals, its plasma frequencies missed the measured ones by 13% in the median and were mostly too high, most of all in the magnets Fe and FeSn, at 1.7 and 2.6 times the measured."}, "notes": ["BoltzTraP2 interpolated the bands from 851 irreducible k-points. The sums over the Fermi surface are at 300 K, without spin–orbit coupling. The plasma frequency is Drude's, unscreened. All electrons are taken to have one mean free path λ, which isn't calculated. Correlations that make electrons heavier are left out."], "structure": {"cell": {"a": 3.686, "c": 7.526}, "sites": [["Ni", "2a", 0, 0, 0], ["Rh", "2b", 0, 0, 0.5], ["Rh", "2c", 0, 0.5, 0.25], ["Zn", "2d", 0, 0.5, 0.75]], "relaxed_in": "r²SCAN", "starting_structure": "a calculated one from the Alexandria database"}, "values": {"plasma_frequency_eV": 3.58, "rms_fermi_velocity_1e5_m_per_s": 2.71, "resistivity_times_mean_free_path_1e-16_ohm_m2": 12.0, "lowest_plasma_frequency_eV": 2.81, "highest_plasma_frequency_eV": 3.91, "resistivity_times_mean_free_path_along_best_axis_1e-16_ohm_m2": 10.2, "resistivity_times_mean_free_path_along_worst_axis_1e-16_ohm_m2": 18.5}, "ground_state": {"method": "r²SCAN", "program": "dft", "energy_above_hull_meV_per_atom": 66, "magnetic_order": "none"}, "notes_on_the_results": {"notes": ["The plasma frequency is 3.91 eV in the ab plane and 2.81 along c, with a root mean square of 3.58. On their own k-mesh, these sums have 0.85 states per eV and atom at the Fermi level.", "The resistivity times λ is 10.2 × 10⁻¹⁶ Ω m² in the ab plane and 18.5 along c, with a harmonic mean of 12.0.", "The remaining notes are on the crystal's structure and ground state.", "Another structure of this formula, one built by analogy with a form of FeRh₂Zn, in space group Fm-3m, lies 36 meV per atom below the crystal."]}, "run_times": {"this_property": ["r²SCAN single point with band energies, 5 runs (4 atoms, 864 k-points): from 12 s (bands at 153 k-points) to 46 s (bands at 320 k-points) on 4 vCPUs, summing to 2.0 min.", "BoltzTraP2, band interpolation and Boltzmann transport, 3 runs (4 atoms): from 7 s (5 bands, 153 irreducible k-points) to 14 s (6 bands, 851 irreducible k-points) on 4 vCPUs (AMD EPYC), summing to 29 s.", "Together these used 9.9 vCPU-minutes."]}}